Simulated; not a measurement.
{"material": "amorphous Ge₂₇Se₄₅Te₂₈", "family": "selector and phase-change alloys", "design": {"base": "Se", "second": "Te", "second_percent": 28, "third": "Ge", "third_percent": 27, "fourth": null, "fourth_percent": 0}, "nominal_atomic_percent": {"Ge": 27.0, "Se": 45.0, "Te": 28.0}, "method": "One cell of this glass, which learned potentials quenched from the melt and DFT then relaxed. One cell's values scatter about the glass's. The melts were cooled under a load, which was chosen to bring six trial glasses near their measured densities. So fast a quench leaves more disorder than a real glass has, and the composition may really crystallise or unmix. VASP then calculated the cells in r²SCAN+rVV10 at one k-point, without spin. A learned potential proposes how the ions follow a strain or a field, and directions in which it slides are pinned. That can leave one cell's modulus a fifth too high. The moduli are Voigt's averages, an upper bound. Neighbours are counted within 0.4 Å of the sum of their covalent radii but not across four-membered rings, and their means are over the atoms. The mean bond length averages each kind of bond's median. The formation energy is from the elements' crystals and molecules, with no correction. The electrons' responses are plain r²SCAN's. The spectrum is of independent electrons on a finer mesh, with the empty bands raised by HSE06's shift. Tauc's line is fitted where α is 100,000 to 400,000 per cm. The index is at 1550 nm, from that spectrum alone. The index leaves out the defects' absorption, below the Tauc gap or under 0.25 eV in r²SCAN. A nearly gapless cell's index can be a fifth from the others'.", "check_against_measurements": {"summary": "Against measurements on chalcogenide films and glasses, this method's mean error, and its root-mean-square error in a change, were: density 3% low and 4% (32 cases, and 1 with no value); Young's modulus 14% low and 20% (32 cases); index 7% high and 11% (18 cases); dielectric constant κ 4% high and 24% (8 cases, and 2 with no value); Tauc gap 22% low and 29% (27 cases). Over amorphous materials of all sorts, they were 1% high and 2% for 50 bond lengths, and 1% high and 13% for 53 coordination numbers. Between like materials the Tauc gap did no better than predicting no change. There were too few cases to judge dielectric constant κ. No formation energy or thermal conductivity was compared.", "properties": {"density": {"bar": "met", "least_change_taken_as_resolved": "10%"}, "Young's modulus": {"bar": "missed, with an error in a change of 20%, against a bar of 13% and 44% for predicting no change", "least_change_taken_as_resolved": "22%"}, "refractive index": {"bar": "missed, with an error in a change of 11%, against a bar of 3.5% and 22% for predicting no change", "least_change_taken_as_resolved": "13%"}, "mean bond length": {"bar": "missed, with an error in a change of 2.7% among films, against a bar of 2% and 22% for predicting no change", "least_change_taken_as_resolved": "4%"}, "mean coordination number": {"bar": "missed, with an error in a change of 13% (15% among films), against a bar of 10% and 69% for predicting no change", "least_change_taken_as_resolved": "17%"}}, "failed": {"Tauc gap, between like materials": "an error in a change of 29%, against a bar of 9% and 24% for predicting no change"}}, "atoms_in_the_cell": {"Ge": 27, "Se": 45, "Te": 28}, "density_g_per_cm3": 4.724, "youngs_modulus_gpa": 16.446, "mean_coordination": 2.52, "mean_bond_length_angstrom": 2.478, "formation_energy_ev_per_atom": -0.11, "static_dielectric_constant": 10.564, "refractive_index": 2.853, "tauc_gap_ev": 1.23, "bulk_modulus_gpa": 13.672, "shear_modulus_gpa": 6.328, "electronic_dielectric_constant": 7.795, "hse06_gap_between_levels_at_gamma_ev": 1.351, "failures": [], "structure_from_the_learned_potential": {"cubic_cell_side_angstrom": 14.705, "positions_angstrom": {"Ge": [[11.384, 8.725, 14.065], [6.144, 9.403, 0.299], [13.598, 11.434, 13.986], [12.434, 8.209, 3.091], [0.606, 13.838, 1.042], [3.698, 0.907, 7.888], [4.073, 9.886, 1.743], [11.698, 5.349, 12.975], [8.326, 12.769, 1.562], [5.337, 5.063, 3.334], [14.294, 2.282, 1.626], [4.658, 13.568, 1.095], [14.11, 5.31, 1.061], [10.038, 13.737, 4.531], [12.076, 13.019, 10.737], [9.945, 7.918, 10.593], [5.049, 3.192, 6.343], [7.168, 5.545, 0.429], [2.596, 11.23, 13.498], [1.932, 5.45, 10.293], [10.581, 1.606, 6.637], [14.279, 4.954, 7.271], [8.777, 3.244, 13.927], [3.851, 8.427, 11.55], [6.689, 8.845, 9.282], [10.195, 0.866, 10.127], [12.024, 5.041, 5.193]], "Se": [[6.774, 14.569, 1.638], [12.061, 5.824, 7.416], [7.628, 5.049, 12.874], [2.898, 10.568, 11.264], [2.055, 6.979, 12.153], [7.209, 9.073, 6.961], [9.69, 9.325, 12.479], [7.671, 7.758, 1.236], [8.119, 1.724, 10.908], [3.91, 13.724, 6.437], [10.399, 13.646, 0.816], [13.884, 0.826, 14.557], [5.74, 2.81, 4.078], [11.559, 6.169, 10.734], [2.732, 2.717, 6.636], [13.73, 11.958, 9.416], [8.617, 3.963, 1.485], [14.044, 5.546, 13.38], [5.527, 5.373, 7.119], [7.9, 11.121, 14.613], [1.32, 3.95, 1.419], [11.613, 12.238, 12.951], [4.95, 5.018, 0.987], [6.979, 10.845, 10.478], [5.974, 1.605, 7.877], [12.481, 3.817, 1.911], [8.734, 0.214, 6.118], [11.034, 3.089, 13.132], [13.725, 11.961, 1.542], [4.725, 12.261, 13.79], [10.902, 6.468, 3.663], [5.783, 8.16, 12.958], [10.168, 2.746, 8.614], [10.449, 3.239, 4.867], [9.975, 13.254, 9.593], [2.212, 9.426, 0.293], [0.765, 12.72, 13.095], [7.852, 6.932, 10.019], [10.823, 6.532, 0.066], [11.911, 12.756, 5.603], [4.431, 8.071, 9.27], [8.767, 11.882, 3.746], [14.475, 7.404, 2.134], [13.667, 9.109, 13.417], [14.315, 4.528, 4.926]], "Te": [[2.392, 0.131, 10.011], [3.331, 1.071, 0.749], [14.553, 2.664, 8.418], [4.331, 0.694, 11.895], [10.558, 0.739, 2.61], [4.271, 4.323, 10.169], [13.009, 9.37, 5.311], [1.439, 13.068, 6.544], [12.748, 0.189, 6.82], [14.666, 3.79, 10.933], [1.089, 9.282, 4.814], [3.757, 12.131, 3.03], [0.166, 0.617, 3.575], [7.542, 6.332, 4.034], [13.168, 9.482, 9.511], [1.433, 6.603, 7.993], [1.821, 10.429, 7.182], [10.888, 9.794, 1.668], [5.389, 12.114, 8.863], [4.271, 8.596, 4.039], [7.75, 0.922, 13.294], [7.949, 4.89, 6.367], [12.573, 0.808, 11.174], [2.868, 1.416, 3.475], [6.954, 11.628, 6.658], [3.832, 3.272, 12.65], [10.618, 9.347, 8.512], [3.048, 6.136, 4.015]]}}, "structure_relaxed_by_dft": {"cubic_cell_side_angstrom": 14.728, "positions_angstrom": {"Ge": [[11.419, 8.707, 14.133], [6.102, 9.386, 0.258], [13.586, 11.459, 13.965], [12.478, 8.142, 3.145], [0.761, 13.792, 0.955], [3.751, 0.972, 7.893], [4.066, 9.911, 1.685], [11.759, 5.316, 13.022], [8.297, 12.719, 1.558], [5.344, 5.17, 3.336], [14.43, 2.253, 1.673], [4.708, 13.609, 1.035], [14.161, 5.275, 1.112], [10.01, 13.694, 4.487], [12.043, 13.053, 10.7], [9.93, 7.898, 10.667], [5.069, 3.314, 6.373], [7.14, 5.565, 0.398], [2.553, 11.271, 13.457], [1.996, 5.426, 10.297], [10.49, 1.598, 6.592], [14.287, 4.91, 7.301], [8.795, 3.222, 14.006], [3.821, 8.411, 11.536], [6.69, 8.882, 9.312], [10.135, 0.896, 10.14], [12.032, 4.946, 5.191]], "Se": [[6.82, 14.584, 1.632], [12.035, 5.699, 7.424], [7.66, 4.991, 12.887], [2.869, 10.552, 11.238], [1.992, 6.991, 12.132], [7.087, 9.183, 6.965], [9.624, 9.207, 12.605], [7.708, 7.79, 1.12], [8.077, 1.743, 10.959], [3.959, 13.807, 6.433], [10.413, 13.475, 0.795], [14.138, 0.891, 14.548], [5.798, 2.935, 4.111], [11.571, 6.16, 10.791], [2.756, 2.818, 6.678], [13.651, 11.991, 9.297], [8.546, 3.993, 1.53], [14.11, 5.409, 13.436], [5.571, 5.491, 7.184], [7.839, 11.101, 14.61], [1.399, 3.982, 1.543], [11.578, 12.137, 12.851], [4.896, 5.157, 0.998], [6.954, 10.857, 10.583], [6.025, 1.708, 7.865], [12.572, 3.756, 1.985], [8.651, 0.228, 5.988], [11.065, 3.059, 13.248], [13.714, 12.061, 1.481], [4.699, 12.27, 13.747], [10.926, 6.415, 3.678], [5.756, 8.136, 12.952], [10.072, 2.74, 8.573], [10.446, 3.172, 4.781], [9.925, 13.312, 9.599], [2.139, 9.522, 0.291], [0.701, 12.723, 12.992], [7.826, 6.937, 10.059], [10.913, 6.506, 0.103], [11.801, 12.71, 5.683], [4.414, 8.147, 9.239], [8.708, 11.841, 3.752], [14.521, 7.389, 2.157], [13.697, 9.101, 13.479], [14.332, 4.451, 4.954]], "Te": [[2.443, 0.135, 10.0], [3.462, 1.146, 0.771], [14.596, 2.596, 8.407], [4.418, 0.745, 11.812], [10.584, 0.604, 2.524], [4.42, 4.478, 10.269], [13.017, 9.152, 5.456], [1.466, 13.222, 6.576], [12.657, 0.168, 6.766], [0.113, 3.67, 10.937], [1.032, 9.4, 4.835], [3.874, 12.156, 2.999], [0.299, 0.505, 3.543], [7.511, 6.505, 4.009], [13.137, 9.517, 9.546], [1.363, 6.616, 8.053], [1.751, 10.562, 7.185], [10.946, 9.758, 1.732], [5.471, 12.208, 8.954], [4.303, 8.716, 4.041], [7.792, 0.896, 13.344], [7.972, 5.126, 6.381], [12.473, 0.813, 11.265], [2.978, 1.396, 3.459], [7.162, 11.76, 6.87], [3.883, 3.294, 12.661], [10.591, 9.287, 8.556], [3.084, 6.281, 4.099]]}}, "run_times": ["melt and quench on a learned NEP in LAMMPS, and an anneal on PET-MAD-S 1.6, 6 runs (100 atoms): 1,009 to 1,097 s each on 4 vCPUs (AMD EPYC).", "r²SCAN+rVV10 relaxation in VASP, 6 runs (100 atoms): 497 to 871 s each on 16 vCPUs (AMD EPYC, Intel Xeon).", "r²SCAN response to a field in VASP, 4 runs (100 atoms): 1,353 to 3,553 s each on 16 vCPUs (AMD EPYC, Intel Xeon).", "r²SCAN+rVV10 force constants in VASP, 4 runs (100 atoms): 562 to 861 s each on 16 vCPUs (AMD EPYC, Intel Xeon).", "r²SCAN+rVV10 elastic constants in VASP, 6 runs (100 atoms): 978 to 1,564 s each on 16 vCPUs (AMD EPYC, Intel Xeon).", "HSE06 levels in VASP, 4 runs (100 atoms): 172 to 226 s each on 16 vCPUs (AMD EPYC, Intel Xeon).", "r²SCAN optical spectrum in VASP, 4 runs (100 atoms): 461 to 946 s each on 16 vCPUs (AMD EPYC, Intel Xeon)."]}